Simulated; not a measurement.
{"formula": "Cu2Al2Se3S", "space_group": "C2", "property": "Seebeck coefficient against doping and temperature", "of": {"carriers": "electrons"}, "method": {"name": "Boltzmann equation at a constant relaxation time, on HSE06's bands with spin–orbit coupling, as our own script fitted them to its levels and r²SCAN's", "program": "The DFT code and BoltzTraP2 26.3.1"}, "notes": ["BoltzTraP2 interpolated the bands from 304 k-points that symmetry leaves distinct, and misses further points near the edges by about 1 meV.", "Each mass is that of one parabolic band with as many electrons and the same conductivity or Seebeck coefficient.", "The values without an axis are for grains of all orientations side by side. In so low a symmetry the axes are the conductivity's principal ones, which are found anew at each doping and temperature.", "While one sign of carrier conducts, the coefficient depends on how the relaxation time changes with energy, and not on its length. The second set of values has scattering in proportion to the density of states, which in doped crystals missed measurements by more, nearly always falling short, and sometimes had the wrong sign.", "Doping only moves the Fermi level in the static crystal's bands, which is crude at 10²¹ per cm³. Phonon drag and polarons are left out, and whether the crystal can be so doped or so heated isn't calculated.", "The remaining notes are on the crystal's structure and ground state.", "r²SCAN puts Cu's and Ag's filled d levels too high, so such a compound's gap is typically 0.6 to 1.1 eV too narrow, and can close."], "caution": "Some of these results are doubtful; see the notes after them.", "structure": {"cell": {"a": 12.183, "b": 5.52, "c": 5.516, "beta": 116.53}, "sites": [["Cu", "4c", 0.1179, 0, 0.8519], ["Al", "4c", 0.1227, 0.4793, 0.3787], ["Se", "2a", 0, 0.7332, 0], ["Se", "4c", 0.2502, 0.7341, 0.7502], ["S", "2b", 0, 0.2471, 0.5]], "relaxed_in": "r²SCAN", "starting_structure": "a calculated one from the Open Quantum Materials Database"}, "values": {"net_doping_per_cm3": [1e+18, 1e+19, 1e+20, 1e+21], "seebeck_coefficient_microvolt_per_K": {"300 K": [-280, -111, -36, null], "600 K": [-372, -186, -78, null], "900 K": [-438, -249, -124, null]}, "seebeck_coefficient_with_scattering_by_density_of_states_microvolt_per_K": {"300 K": [-231, -74, 12, null], "600 K": [-316, -133, 1, null], "900 K": [-366, -176, -20, null]}, "seebeck_coefficient_by_axis_microvolt_per_K": {"best conducting": {"300 K": [-280, -110, -35, null], "600 K": [-371, -185, -79, null], "900 K": [-438, -249, -125, null]}, "second": {"300 K": [-281, -111, -36, null], "600 K": [-372, -186, -78, null], "900 K": [-438, -249, -124, null]}, "third": {"300 K": [-280, -111, -36, null], "600 K": [-372, -187, -78, null], "900 K": [-439, -250, -124, null]}}, "conductivity_over_relaxation_time_1e18_per_ohm_m_s": {"300 K": [0.14, 1.4, 11, null], "600 K": [0.13, 1.3, 10, null], "900 K": [0.12, 1.2, 9.6, null]}, "conductivity_over_relaxation_time_by_axis_1e18_per_ohm_m_s": {"best conducting": {"300 K": [0.15, 1.4, 11, null], "600 K": [0.14, 1.3, 10, null], "900 K": [0.13, 1.2, 9.7, null]}, "second": {"300 K": [0.14, 1.4, 10, null], "600 K": [0.13, 1.3, 10, null], "900 K": [0.12, 1.2, 9.5, null]}, "third": {"300 K": [0.14, 1.3, 10, null], "600 K": [0.13, 1.3, 10, null], "900 K": [0.12, 1.2, 9.4, null]}}, "fermi_level_above_the_conduction_band_bottom_eV": {"300 K": [-0.01, 0.08, 0.35, null], "600 K": [-0.09, 0.05, 0.32, null], "900 K": [-0.19, 0.0, 0.29, null]}, "conductivity_mass_in_electron_masses": {"300 K": [0.2, 0.2, 0.27, null], "600 K": [0.21, 0.22, 0.28, null], "900 K": [0.23, 0.24, 0.29, null]}, "seebeck_mass_in_electron_masses": {"300 K": [0.19, 0.19, 0.26, null], "600 K": [0.19, 0.2, 0.29, null], "900 K": [0.22, 0.22, 0.34, null]}, "highest_power_factor_over_relaxation_time_1e10_W_per_m_K2_s": {"300 K": 3.2, "600 K": 13, "900 K": 28}, "doping_at_that_power_factor_per_cm3": {"300 K": 3e+20, "600 K": 3e+20, "900 K": 4e+20}, "seebeck_coefficient_at_that_power_factor_microvolt_per_K": {"300 K": -37, "600 K": -72, "900 K": -102}, "with_a_coefficient_of_at_least_100_microvolt_per_K": {"highest_power_factor_over_relaxation_time_1e10_W_per_m_K2_s": {"300 K": 1.7, "600 K": 4.9}, "doping_at_that_power_factor_per_cm3": {"300 K": 7e+18, "600 K": 4e+19}, "seebeck_coefficient_at_that_power_factor_microvolt_per_K": {"300 K": -135, "600 K": -101}}, "gap_of_these_bands_eV": 2.45}, "ground_state": {"method": "r²SCAN", "program": "dft", "energy_above_hull_meV_per_atom": 4, "magnetic_order": "none"}, "notes_on_the_results": {"notes": ["The bands are r²SCAN's, corrected by a fit to HSE06's own levels at 47 k-points. Near the edges the fit misses a point that is left out of it by about 5 meV, on average.", "The bands have a gap of 2.45 eV, against a gap of 1.66 eV in r²SCAN with spin–orbit coupling.", "Within 0.3 eV of their bottom, the conduction bands have minima at Γ (one valley). Near the valence band's top the fit misses one of HSE06's own levels by 26 meV.", "A null Seebeck coefficient at one doping is where the Fermi level would lie over 0.5 eV beyond the gap, which wasn't calculated.", "The highest power factor is sought among the dopings of 10¹⁷ to 10²¹ per cm³ that give the coefficient the carriers' own sign, and leave the Fermi level within 0.5 eV of the gap. At 300, 600 and 900 K it is still rising at one of those limits. At 300 and 600 K its coefficient is under 100 μV/K in size, so the carriers' own conduction of heat would leave a poor thermoelectric."], "on_the_method": {"known_error": "In our only tests with gaps over 1 eV in r²SCAN, on three oxides and TiCoSb, whose gaps reach 2.2 eV, it fell short of all 14 measured coefficients, typically by a third."}}, "run_times": {"this_property": ["r²SCAN+SOC single point with band energies, 6 runs (8 atoms, 60 k-points): from 13 s (bands at 22 k-points) to 36 s (bands at 135 k-points) on 16 vCPUs (AMD EPYC), summing to 2.2 min.", "Gaussian-process model of a hybrid's correction to the bands, 3 runs: 2 s each on 4 vCPUs (AMD EPYC), summing to 6 s.", "HSE06+SOC single point with band energies, 2 runs (8 atoms, 24 k-points, light settings): 2.2 min (bands at 17 k-points) and 3.1 min (bands at 21 k-points) on 16 vCPUs (AMD EPYC).", "BoltzTraP2, band interpolation and Boltzmann transport (8 atoms, 12 bands, 304 irreducible k-points): 7 s on 4 vCPUs (AMD EPYC).", "BoltzTraP2, band interpolation and search for valleys (8 atoms, 12 bands, 304 irreducible k-points): 5 s on 4 vCPUs (AMD EPYC).", "Together these used 2.0 vCPU-hours."]}}